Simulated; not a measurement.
{"formula": "Ga2SbP", "space_group": "I-42d", "property": "point defect", "of": {"defect": "Sb on Ga's site"}, "method": {"name": "DD-RSH-CAM supercell at one k-point, with the atoms held where r²SCAN left them after a search in PBEsol, and corrected for its size", "program": "Our DFT code for the hybrid's energies, with VASP 6.6.1 for the search and the defect's orbitals, our DFT code for the band gap and the permittivities, and pydefect 0.10.1 for the correction", "known_error": "This sort of defect wasn't checked systematically, but donors' levels deeper than 0.1 eV were 0.4 eV from measured ones on average, and anion vacancies' 0.2 eV. Those checks against measurement, and any on this hybrid's levels in the notes, took its energies from VASP, and weren't repeated with our DFT code's, which are used here."}, "notes": ["Only the nearest neighbours are listed, so longer bonds may be left out.", "The remaining notes are on the crystal's structure and ground state.", "The gap in r²SCAN is typically 20 to 30% too narrow, by our tests.", "With spin–orbit coupling a gap in r²SCAN is usually too narrow, so it needn't be nearer the real one than the gap without."], "caution": "Some of these results are doubtful; see the notes after them.", "structure": {"cell": {"a": 5.795, "c": 11.494}, "sites": [["Ga", "8d", 0.2872, 0.25, 0.125], ["Sb", "4a", 0, 0, 0], ["P", "4b", 0, 0, 0.5]], "relaxed_in": "r²SCAN", "starting_structure": "a calculated one from the Alexandria database"}, "values": {"host_band_gap_eV": 1.63, "stable_charges": [2, 1, 0, -2], "further_charges_may_be_stable": true, "transition_levels": [{"charges": "+2/+1", "above_valence_band_eV": 0.58, "below_conduction_band_eV": 1.05}, {"charges": "+1/0", "above_valence_band_eV": 0.82, "below_conduction_band_eV": 0.82}, {"charges": "0/-2", "above_valence_band_eV": 1.61, "below_conduction_band_eV": 0.03}]}, "ground_state": {"method": "r²SCAN", "program": "our DFT code", "energy_above_hull_meV_per_atom": 37, "magnetic_order": "none"}, "notes_on_the_results": {"notes": ["Charges from +2 to −4 were calculated, in a supercell of 48 atoms whose images lie 10.8 Å apart. There, at one mean-value k-point, away from Γ, VASP relaxed 28 defect structures with PBEsol, and then, with r²SCAN, the best at each charge that the defect held. A relaxation stops, often at its first step in the second functional, once it is predicted to gain under 4 meV more in the first or 8 meV in the second, and that gain is counted. One that runs out of steps may have up to 50 meV left. The size correction (after Kumagai and Oba) uses a static permittivity of 14.0.", "VASP then ran DD-RSH-CAM on six of the defect's structures and on the perfect cell, with the atoms held. Those are the states that were stable in r²SCAN or might become so, and the hybrid hasn't tested any other charge. The valence-band top is the perfect cell's highest level, moved by r²SCAN's step from its k-point to the true top, and the gap of 1.6 eV is DD-RSH-CAM's by our DFT code. These values leave out spin–orbit coupling, which narrows the ground state's gap by 0.10 eV. DD-RSH-CAM's share of exact exchange falls from 100% at short range to 8% at long range, which is the inverse of the crystal's electronic permittivity, and is half way between at 0.4 Å. Our DFT code then ran each of VASP's DD-RSH-CAM supercells again, with its own PAW files, starting from VASP's spins, and sought no other spin. The hybrid's energies and forces, the potentials for its size corrections and the perfect cell's levels are all our DFT code's. VASP's runs give only the shapes and heights of the defect's orbitals, which decide whether a state counts, and the atoms' shares of the spin.", "As the Fermi level rises through the gap, the defect's charge goes from +2 to +1, then 0, then −2. (+2/+1) lies 0.58 eV above the valence-band top and 1.05 eV below the conduction-band bottom. (+1/0) lies 0.82 eV above the valence-band top and 0.82 eV below the conduction-band bottom. (0/−2) lies 1.61 eV above the valence-band top and 0.03 eV below the conduction-band bottom. It takes more than one electron at once, but there the charge −1 lies 0.04 eV higher, so near that a negative U isn't shown.", "Counting from the valence-band top, the study from r²SCAN's energies, in HSE06's gap of 1.6 eV, has (+2/+1) at 0.43 eV; (+1/0) at 0.78 eV; (0/−2) at 1.56 eV. That puts (+2/+1) 1.17 eV, (+1/0) 0.82 eV and (0/−2) 0.04 eV below HSE06's conduction-band bottom.", "At a charge of +2, it has 2 P at 2.54 Å and 2 Sb at 2.81 Å, where Ga had 2 P at 2.38 Å and 2 Sb at 2.63 Å. At a charge of +1, with one unpaired electron and 77% of the atoms' spin on two P and two Sb, it has 2 P at 2.63 Å and 2 Sb at 2.85 Å, where Ga had 2 P at 2.38 Å and 2 Sb at 2.63 Å. At a charge of 0, it has 2 P at 2.68 Å and 2 Sb at 2.89 Å, where Ga had 2 P at 2.38 Å and 2 Sb at 2.63 Å, and lies 0.4 Å off the site. At a charge of −2, it has 2 P at 2.64 to 3.02 Å, 1 Ga at 2.68 Å and 2 Sb at 2.87 to 3.27 Å, where Ga had 2 P at 2.38 Å and 2 Sb at 2.63 Å, and lies 0.8 Å off the site, and one P atom has moved 1.1 Å away from the defect's site.", "That near the conduction-band bottom, and at so high a charge, (0/−2) may not lie in the gap at all, given the error of the correction for the cell's size."]}, "run_times": {"this_property": ["Our DFT code, r²SCAN DFPT permittivity and Born charges with their ground state (8 atoms, 147 k-points, 9×9×9 k-mesh for the density and further k-points of its own for the field's response): 57 s on 16 vCPUs (AMD EPYC).", "Our DFT code, RPA@r²SCAN dielectric matrix at one q-point with its ground state (8 atoms, 4 k-points, 805 empty bands, 150 eV screening cutoff): 17 s on 16 vCPUs (Intel Xeon).", "Our DFT code, DD-RSH-CAM single point (8 atoms, 75 k-points): 33 s on 16 vCPUs (Intel Xeon).", "Our DFT code, DD-RSH-CAM's screened stand-in single point with band energies (8 atoms, 75 k-points, bands at 3 k-points): 66 s on 16 vCPUs (Intel Xeon).", "Our DFT code, r²SCAN single point (8 atoms, 75 k-points): 10 s on 4 vCPUs (Intel Xeon Platinum 8259CL).", "Our DFT code, HSE06 single point with band energies (8 atoms, 75 k-points, bands at 3 k-points): 62 s on 16 vCPUs (Intel Xeon).", "Our DFT code, r²SCAN single point with band energies (8 atoms, 5×5×5 k-mesh, bands at 4 k-points): 13 s on 4 vCPUs (Intel Xeon Platinum 8259CL).", "Our DFT code, r²SCAN DFPT Γ-point phonons, permittivity and Born charges with their ground state (8 atoms, 147 k-points, 9×9×9 k-mesh for the density and further k-points of its own for the field's response): 66 s on 16 vCPUs (AMD EPYC).", "pydefect, finite-size charge corrections, 39 runs: 2 to 5 s each on 4 vCPUs, summing to 93 s.", "Our DFT code, DD-RSH-CAM single point of a supercell, 7 runs (48 atoms, 1 k-point): from 68 s to 6.8 min (spin-polarised) on 4 vCPUs (Intel Xeon), summing to 26 min.", "Its runs, timed or not, include those on the perfect crystal, and the semilocal search for the defect's structures."]}}